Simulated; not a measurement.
{"formula": "Ca2CuGa3", "space_group": "Pmm2", "property": "orbital make-up of the electronic states", "method": {"name": "r²SCAN, with Löwdin's projections of the states", "program": "our DFT code", "known_error": "In our tests on 61 crystals, our DFT code and VASP agreed within 0.05 eV on a centre and 1 point on a share nine times in ten, but another choice of orbitals often changes a share by 10 to 60% of itself, and typically moves a centre by 0.1 eV, or by 0.3 for an early metal's d and 0.7 for a metal's p."}, "notes": ["Our DFT code projects the states on free atoms' orbitals, made orthogonal by Löwdin's method, and our own script averages over energy, so counts and shares are approximate.", "A shell's centre is the mean energy of the middle 80% of its filled states, over all its element's atoms, and its marks are the means around their 10% and 90% points. Its count includes its share of the bonds, so a formally empty shell has one too.", "Energies are from the Fermi level, and states are counted down to −12 eV, or −17 for Ga 4s and Ga 4p. A shell may have gaps between its marks, so its centre is a mean and needn't be a level. Weight in a distant band can pull a mark far out, and the centre too.", "Densities of states are of both spins, and are converged to about 5%, except beside narrow peaks and in dips. Those at the Fermi level are averaged over about 0.1 eV, so beside a steep edge they take in its tail.", "The rest of the states lies in shells that aren't named, such as most elements' outer s, or in no orbital, as between the atoms. Most metals' empty p shells aren't projected on, so their neighbours' counts and shares take in part of that weight.", "The empty d shell of Ca is projected on for the shares, and not for the counts.", "The d shell of Ca is wide enough to take in part of the neighbours' states, so its weight at the Fermi level can be too high."], "structure": {"cell": {"a": 3.823, "b": 4.318, "c": 7.636}, "sites": [["Ca", "1a", 0, 0, 0], ["Ca", "1b", 0, 0.5, 0.4866], ["Cu", "1c", 0.5, 0, 0.3267], ["Ga", "1c", 0.5, 0, 0.6513], ["Ga", "1d", 0.5, 0.5, 0.1663], ["Ga", "1d", 0.5, 0.5, 0.8285]], "relaxed_in": "r²SCAN", "starting_structure": "a calculated one from the Alexandria database"}, "values": {"filled_shells": {"Cu 3d": {"electrons_per_atom": 9.8, "centre_eV": -3.01, "lower_mark_eV": -3.4, "upper_mark_eV": -2.5}, "Ga 4s": {"electrons_per_atom": 1.3, "centre_eV": -6.38, "lower_mark_eV": -8.5, "upper_mark_eV": -2.4}, "Ga 4p": {"electrons_per_atom": 2.7, "centre_eV": -2.28, "lower_mark_eV": -6.1, "upper_mark_eV": -0.4}}, "states_at_the_fermi_level_per_eV_per_atom": 0.4, "mean_states_per_eV_per_atom_in_ranges_from_the_fermi_level": {"−1.5 to 0 eV": 0.48, "−0.3 to 0 eV": 0.4, "0 to 0.3 eV": 0.41, "0 to 1.5 eV": 0.41}, "shares_at_the_fermi_level_percent": {"Ga 4p": 58, "Ca 3d": 28, "Cu 3d": 4, "Ga 4s": 3, "the rest": 7}, "states_at_the_fermi_level_per_eV_per_atom_of_its_element": {"Ca 3d": 0.34, "Cu 3d": 0.1, "Ga 4s": 0.021, "Ga 4p": 0.47}}, "ground_state": {"method": "r²SCAN", "program": "our DFT code", "energy_above_hull_meV_per_atom": 18, "magnetic_order": "none"}, "notes_on_the_results": {"notes": ["Within 1.5 eV of the Fermi level the density of states, per eV and atom and averaged over about 0.1 eV, is highest (0.56) at −1.35 eV. Within 1.5 eV of the Fermi level it is lowest (0.36) at +0.50 eV.", "The remaining notes are on the crystal's structure and ground state.", "The crystal lies 18 meV per atom above another structure of this formula, one from Alexandria in space group Cm."]}, "run_times": {"this_property": ["Our DFT code, r²SCAN single point with density of states, 2 runs (6 atoms, 360 k-points, 2,295-point k-mesh for the density of states): 15 to 50 s each on 16 vCPUs.", "Of these, the runs added for the analysis of the shells (methods run: r²SCAN) used 4.0 vCPU-minutes.", "Of these, the runs added for the analysis of the Fermi level (methods run: r²SCAN) used 13 vCPU-minutes.", "A calculation may also rest on runs that weren't added for it."]}}